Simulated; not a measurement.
{"formula": "BaAg2S2", "space_group": "Pnma", "property": "relaxed structure and formation energy", "method": {"name": "r²SCAN", "program": "dft", "known_error": "On compounds other than oxides and halides in our tests, it missed measured formation enthalpies by 0.06 eV per atom and volumes by 1.6% on average. Its competing phases and elements may have used any of our builds. Put on one zero, their energies agreed within 0.13 meV per atom in nine of ten, but about one magnetic run in fifty ended in another state."}, "notes": ["A learned potential took the relaxation's first steps, and DFT finished it. No distortion of lower symmetry was looked for, except any that an order of spins or orbitals brings, so the crystal may be unstable against one.", "The hull is built from a list of measured and predicted phases of these elements, in the same method. Most of those were relaxed by a learned potential and then loosely by DFT, which in a few left the potential's cell as it was.", "In our tests the cohesive energies of 22 transition metals missed by 0.4 eV per atom on average, and a compound carries its elements' errors in proportion.", "A label such as Ag1 counts that element's sites, in the structure's order.", "The formation energy is relative to fcc Ag, bcc Ba and orthorhombic S₈.", "r²SCAN puts Cu's and Ag's filled d levels too high, so such a compound's gap is typically 0.6 to 1.1 eV too narrow, and can close."], "values": {"formation_energy_eV_per_atom": -1.055, "energy_above_hull_meV_per_atom": 24, "cohesive_energy_eV_per_atom": 3.79, "band_gap_eV": 0.86, "gap_is_direct": true, "least_direct_gap_eV": 0.86, "density_g_per_cm3": 5.9, "volume_Å3_per_atom": 23.48, "magnetic_order": "none", "dimensions_of_bonding": 3, "is_polar": false, "nearest_neighbours_Å": {"Ag–S": 2.54, "Ba–S": 3.21}, "neighbours": {"Ag1": "4 S (1 at 2.55, 2 at 2.57 and 1 at 2.71 Å) and 2 Ag at 3.16 Å [AgS₄ tetrahedron, angles 100 to 116°]", "Ag2": "4 S (1 at 2.54, 2 at 2.64 and 1 at 2.73 Å) and 2 Ag at 2.80 Å [AgS₄ tetrahedron, angles 101 to 117°]", "Ba": "7 S at 3.21 to 3.49 Å and 1 Ag at 3.38 Å", "S1": "4 Ag (1 at 2.54, 2 at 2.57 and 1 at 2.71 Å) and 3 Ba (2 at 3.21 and 1 at 3.26 Å)", "S2": "4 Ag (1 at 2.55, 2 at 2.64 and 1 at 2.73 Å) and 4 Ba (2 at 3.40 and 2 at 3.49 Å)"}, "lowest_mixture_of_other_formulas": [{"formula": "BaAg8S5", "space_group": "P2_1/m", "share_of_atoms": 0.7, "formation_energy_eV_per_atom": -0.473, "structure_is_from": "the Materials Project"}, {"formula": "BaS", "space_group": "Fm-3m", "share_of_atoms": 0.3, "formation_energy_eV_per_atom": -2.428, "structure_is_from": "the Materials Project"}], "energy_above_that_mixture_meV_per_atom": 5}, "measured": ["Measured on BaAg2S2 (P-3m1): volume 23.97 Å³/atom (diffraction)."], "structure": {"cell": {"a": 10.127, "b": 4.234, "c": 10.954}, "sites": [["Ag", "4c", 0.0586, 0.25, 0.0921], ["Ag", "4c", 0.0719, 0.25, 0.5512], ["Ba", "4c", 0.2519, 0.25, 0.8109], ["S", "4c", 0.3206, 0.25, 0.5205], ["S", "4c", 0.4854, 0.25, 0.1852]], "relaxed_in": "r²SCAN", "before_relaxation": {"source": "a guess, made by putting other elements into another crystal's structure, and relaxing or resizing it with learned potentials", "space_group": "Pnma", "cell": {"a": 10.135, "b": 4.24, "c": 10.951}, "sites": [["Ag", "4c", 0.0613, 0.25, 0.0905], ["Ag", "4c", 0.0705, 0.25, 0.5538], ["Ba", "4c", 0.2515, 0.25, 0.8106], ["S", "4c", 0.3183, 0.25, 0.5181], ["S", "4c", 0.4884, 0.25, 0.1869]]}}, "notes_on_the_results": {"notes": ["Through its 4 S, Ag1 shares edges with 2 Ag and 5 Ba, and corners with 8 Ag (Ag–S–Ag 111 to 161°) and 3 Ba. Through its 4 S, Ag2 shares a face with 1 Ba, edges with 2 Ag and 3 Ba, and corners with 8 Ag (Ag–S–Ag 107 to 161°) and 6 Ba. Through its 7 S, Ba shares faces with 1 Ag and 2 Ba, edges with 8 Ag and 2 Ba, and corners with 9 Ag and 8 Ba.", "The crystal lies 24 meV per atom above another structure of this formula, one from our own calculations in space group R-3. That structure has a formation energy of −1.079 eV per atom and 26.1 Å³ per atom, and is listed with 15 atoms in its primitive cell. On its own mesh of k-points, that structure's gap is 2.4 eV in r²SCAN.", "Another structure of this formula, a measured one (COD 1509711) in space group P-3m1, lies 2 meV per atom above the crystal, which counts as a tie, and its volume is about 2% larger.", "The relaxed crystal is itself among the listed phases, one built by analogy with a form of BaAg₂Te₂.", "No moments survive from a start with parallel spins.", "The band gap is direct, at Γ."]}, "run_times": {"relaxation_and_ground_state": ["The learned potential PET-MAD, first guess at the structure, which DFT may not use (20 atoms): 21 s on 4 vCPUs (Intel Xeon).", "r²SCAN single point, 3 runs (20 atoms): from 29 s (24 k-points, spin-polarised) to 47 s (96 k-points) on 4 vCPUs (Intel Xeon), summing to 1.9 min.", "r²SCAN relaxation (20 atoms, 40 k-points, 5 steps): 21 s on 16 vCPUs (Intel Xeon).", "r²SCAN single point with band energies (20 atoms, 60 k-points, bands at 74 k-points): 22 s on 16 vCPUs (Intel Xeon).", "r²SCAN single point with band energies (20 atoms, 60 k-points, bands at 4 k-points): 30 s on 4 vCPUs (Intel Xeon).", "Together these used 22 vCPU-minutes."]}}